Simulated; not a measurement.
{"formula": "CdS", "space_group": "Fm-3m", "property": "point defect", "of": {"defect": "S on Cd's site"}, "method": {"name": "HSE06 supercell at one k-point, with the atoms held where r²SCAN left them after a search in PBEsol, and corrected for its size", "program": "VASP 6.6.1, with our DFT code for the band gap and the permittivities, and pydefect 0.10.1 for the correction"}, "notes": ["Charges from +4 to +2 were calculated, in a supercell of 54 atoms whose images lie 11.6 Å apart. There, at one mean-value k-point, away from Γ, VASP relaxed nine defect structures with PBEsol, and then, with r²SCAN, the best at each charge that the defect held. A relaxation stops, often at its first step in the second functional, once it is predicted to gain under 4 meV more in the first or 8 meV in the second, and that gain is counted. One that runs out of steps may have up to 50 meV left. The size correction (after Kumagai and Oba) uses a static permittivity of 29.", "VASP then ran HSE06 on one of the defect's structures and on the perfect cell, with the atoms held. Those are the states that were stable in r²SCAN or might become so, and the hybrid hasn't tested any other charge. The valence-band top is the perfect cell's highest level, moved by r²SCAN's step from its k-point to the true top, and the gap of 1.2 eV is HSE06's by our DFT code.", "Only the nearest neighbours are listed, so longer bonds may be left out.", "The remaining notes are on the crystal's structure and ground state.", "A real form can lie above another if it is made at high pressure or temperature. DFT can also misrank two forms, as r²SCAN puts rutile above anatase, and hcp Co above bcc."], "caution": "Some of these results are doubtful; see the notes after them.", "structure": {"cell": {"a": 5.453}, "sites": [["Cd", "4a", 0, 0, 0], ["S", "4b", 0.5, 0.5, 0.5]], "relaxed_in": "r²SCAN", "starting_structure": "a calculated one from the Materials Project"}, "values": {"host_band_gap_eV": 1.24, "stable_charges": null, "transition_levels": [{"charges": "+2/+1", "above_valence_band_eV": null, "below_conduction_band_eV": null}, {"charges": "+1/0", "above_valence_band_eV": null, "below_conduction_band_eV": null}]}, "ground_state": {"method": "r²SCAN", "program": "our DFT code", "energy_above_hull_meV_per_atom": 80, "magnetic_order": "none"}, "notes_on_the_results": {"notes": ["As the Fermi level rises through the gap, the defect's charge seems to go from +2 to +1, then 0. (+2/+1) isn't settled: at a charge of +1, not every starting structure settled in the search for a distortion that traps its electron. (+1/0) isn't settled: at a charge of +1, not every starting structure settled in the search for a distortion that traps its electron. It isn't known whether the defect can turn negative.", "Counting from the valence-band top, the study from r²SCAN's energies, in the same gap, has (+2/+1) not settled; (+1/0) not settled. Not all of that study's levels are settled.", "At a charge of +2, it has 3 S at 2.09 to 2.12 Å, where Cd had 6 S at 2.73 Å (of which 3 S are now 3.16 Å away), and lies 0.5 Å off the site.", "The remaining notes are on the crystal's structure and ground state.", "The crystal lies 80 meV per atom above another structure of this formula, a measured one (COD 1011054) in space group P6_3mc.", "At its size, the gap in r²SCAN is typically 20 to 40% too narrow, by our tests, and can be under half the real one."], "on_the_method": {"known_error": "This sort of defect wasn't checked systematically, but donors' levels deeper than 0.1 eV were 0.3 eV from measured ones on average, and anion vacancies' 0.5 eV."}}, "run_times": {"this_property": ["Our DFT code, r²SCAN single point (2 atoms, 6×6×6 k-mesh): 4 s on 4 vCPUs (Intel Xeon Platinum 8259CL).", "Our DFT code, HSE06 single point with band energies (2 atoms, 7×7×7 k-mesh, bands at 3 k-points): 32 s on 16 vCPUs (AMD EPYC).", "Our DFT code, r²SCAN single point with band energies (2 atoms, 432 k-points, bands at 4 k-points): 4 s on 4 vCPUs (AMD EPYC).", "Our DFT code, r²SCAN DFPT Γ-point phonons, permittivity and Born charges with their ground state (2 atoms, 7×7×7 k-mesh, further k-points of its own for the field's response): 11 s on 4 vCPUs (AMD EPYC).", "pydefect, finite-size charge corrections, 11 runs: 2 to 3 s each on 4 vCPUs (AMD EPYC), summing to 25 s.", "Its runs, timed or not, include those on the perfect crystal, and the semilocal search for the defect's structures."]}}